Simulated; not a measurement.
{"material": "amorphous Si₇₈B₂₂ oxynitride with 58% N", "family": "silicate glasses and oxynitrides", "design": {"base": "Si", "second": "B", "second_percent": 22, "third": null, "third_percent": 0, "fourth": null, "fourth_percent": 0, "nitrogen": 58}, "nominal_atomic_percent": {"B": 8.92, "N": 34.47, "O": 24.96, "Si": 31.64}, "method": "One cell of this glass, which learned potentials quenched from the melt and DFT then relaxed. One cell's values scatter about the glass's. Springs kept the hot anions from pairing. So fast a quench leaves more disorder than a real glass has, and the composition may really crystallise or unmix. VASP then calculated the cells in r²SCAN+rVV10 at one k-point, without spin. A cell counts as relaxed if no force is over 0.15 eV/Å. A learned potential proposes how the ions follow a strain or a field, and directions in which it slides are pinned. That can leave one cell's modulus a fifth too high. The moduli are Voigt's averages, an upper bound. Neighbours are counted within 1.32 times the cation's usual distance to its three nearest anions, and their means are over the cations. The mean bond length averages each kind of bond's median. The formation energy is from the elements' crystals and molecules, whose runs had their own cutoff and k-meshes, with no correction. The electrons' responses are plain r²SCAN's. The spectrum is of independent electrons on a finer mesh, with the empty bands raised by HSE06's shift. Tauc's line is fitted where α is 30,000 to 200,000 per cm, and no gap is given where it ends well below the cells' lowest transitions. The index is at 633 nm, from ε∞ in a finite field, with that spectrum's dispersion.", "check_against_measurements": {"summary": "Against measurements on dense films and bulk glasses of oxides and oxynitrides, this method's mean error, and its root-mean-square error in a change, were: density 1% low and 5% (45 cases); Young's modulus 18% low and 21% (29 cases); index 1% high and 3% (34 cases); dielectric constant κ 3% low and 37% (76 cases); Tauc gap 13% low and 23% (31 cases, and 1 with no value). Over amorphous materials of all sorts, they were 1% high and 2% for 50 bond lengths, and 1% high and 13% for 53 coordination numbers. No formation energy or thermal conductivity was compared.", "properties": {"density": {"bar": "met", "least_change_taken_as_resolved": "12%"}, "Young's modulus": {"bar": "missed, with an error in a change of 21% (23% among films), against a bar of 11% and 64% for predicting no change", "least_change_taken_as_resolved": "26%"}, "refractive index": {"bar": "missed, with an error in a change of 4.1% among films, against a bar of 3.5% and 19% for predicting no change", "least_change_taken_as_resolved": "7%"}, "dielectric constant κ": {"bar": "missed, with an error in a change of 37% (45% among films), against a bar of 15% and 90% for predicting no change", "least_change_taken_as_resolved": "57%"}, "Tauc gap": {"bar": "missed, with an error in a change of 23%, against a bar of 9% and 39% for predicting no change", "least_change_taken_as_resolved": "26%"}, "mean bond length": {"bar": "missed, with an error in a change of 2.7% among films, against a bar of 2% and 22% for predicting no change", "least_change_taken_as_resolved": "4%"}, "mean coordination number": {"bar": "missed, with an error in a change of 13% (15% among films), against a bar of 10% and 69% for predicting no change", "least_change_taken_as_resolved": "17%"}}}, "caution": "Some of these results are doubtful; see the notes after them.", "atoms_in_the_cell": {"B": 9, "N": 35, "O": 25, "Si": 32}, "density_g_per_cm3": 2.642, "youngs_modulus_gpa": 156.107, "mean_coordination": 3.756, "mean_bond_length_angstrom": 1.657, "formation_energy_ev_per_atom": -1.69, "bulk_modulus_gpa": 94.224, "shear_modulus_gpa": 63.776, "failures": [], "structure_from_the_learned_potential": {"cubic_cell_side_angstrom": 10.604, "positions_angstrom": {"B": [[1.09, 0.374, 6.695], [8.598, 5.384, 4.105], [8.5, 1.709, 8.934], [6.249, 1.68, 5.348], [0.439, 3.199, 0.115], [5.363, 5.264, 7.398], [0.484, 5.94, 3.697], [10.568, 10.206, 1.966], [1.782, 7.618, 5.069]], "N": [[1.153, 6.302, 4.992], [2.52, 0.18, 4.633], [3.624, 2.699, 5.278], [9.109, 1.662, 5.134], [3.931, 6.36, 0.258], [4.179, 9.983, 7.143], [4.034, 3.274, 10.524], [4.277, 4.204, 2.525], [1.007, 6.193, 2.359], [7.878, 2.304, 9.995], [4.726, 5.532, 8.652], [1.089, 2.367, 3.846], [6.143, 2.545, 4.312], [1.543, 8.403, 3.857], [0.585, 6.925, 10.297], [8.963, 6.501, 1.34], [10.326, 8.967, 1.24], [5.337, 5.327, 4.522], [0.762, 0.661, 1.413], [3.877, 7.137, 2.977], [2.521, 8.459, 1.156], [7.323, 0.408, 3.16], [10.042, 4.236, 0.241], [5.292, 9.029, 2.057], [10.231, 10.333, 3.38], [3.159, 1.798, 2.431], [6.875, 10.432, 0.368], [6.489, 1.003, 6.474], [8.94, 1.03, 7.93], [2.75, 7.666, 8.693], [2.627, 8.346, 6.011], [5.345, 1.217, 9.172], [1.146, 1.821, 6.477], [5.144, 8.39, 10.036], [8.435, 2.637, 2.075]], "O": [[10.455, 4.017, 5.869], [6.33, 7.655, 4.397], [0.391, 2.094, 9.865], [8.026, 8.261, 10.193], [6.042, 6.357, 6.855], [6.698, 9.693, 8.313], [4.818, 9.549, 4.557], [7.905, 8.716, 2.209], [6.08, 6.354, 1.96], [8.085, 5.885, 5.27], [0.599, 6.106, 7.64], [2.211, 4.967, 9.413], [2.244, 4.402, 6.685], [1.406, 3.228, 1.087], [7.705, 4.97, 3.17], [0.951, 9.794, 9.815], [7.327, 4.576, 0.534], [1.77, 10.326, 7.677], [5.816, 2.043, 1.411], [3.307, 2.445, 8.017], [2.791, 0.941, 10.122], [5.328, 4.049, 6.71], [0.348, 10.146, 5.854], [9.898, 5.289, 3.749], [8.321, 9.99, 5.488]], "Si": [[1.512, 6.382, 8.964], [8.329, 0.741, 6.428], [8.844, 8.155, 1.029], [6.492, 6.314, 5.291], [3.828, 1.971, 9.433], [5.088, 8.314, 3.568], [4.856, 5.656, 2.897], [2.177, 7.504, 2.549], [1.208, 0.701, 10.344], [8.499, 3.434, 0.622], [4.27, 7.976, 1.001], [2.56, 2.823, 6.671], [2.772, 1.79, 4.115], [7.076, 2.076, 2.78], [1.438, 2.046, 2.195], [6.461, 1.383, 10.495], [8.79, 0.219, 4.125], [5.576, 0.15, 7.767], [6.787, 9.863, 1.983], [0.035, 2.485, 5.261], [5.003, 3.766, 5.075], [4.318, 7.085, 9.319], [10.504, 5.848, 0.929], [4.212, 2.896, 1.61], [2.752, 8.989, 7.61], [7.518, 5.661, 1.713], [0.892, 5.207, 6.305], [0.992, 9.938, 4.356], [1.054, 8.517, 0.235], [6.686, 9.123, 9.845], [3.767, 4.889, 10.004], [3.57, 9.741, 5.504]]}}, "structure_relaxed_by_dft": {"cubic_cell_side_angstrom": 10.584, "positions_angstrom": {"B": [[1.075, 0.385, 6.697], [8.59, 5.361, 4.099], [8.528, 1.683, 8.913], [6.254, 1.669, 5.332], [0.441, 3.205, 0.084], [5.363, 5.255, 7.392], [0.497, 5.908, 3.683], [10.541, 10.194, 1.955], [1.779, 7.6, 5.057]], "N": [[1.163, 6.274, 4.971], [2.505, 0.185, 4.635], [3.624, 2.691, 5.272], [9.08, 1.66, 5.131], [3.94, 6.348, 0.265], [4.181, 9.943, 7.134], [4.028, 3.268, 10.506], [4.3, 4.185, 2.535], [1.018, 6.171, 2.345], [7.884, 2.295, 9.957], [4.711, 5.519, 8.634], [1.079, 2.372, 3.837], [6.155, 2.558, 4.312], [1.521, 8.386, 3.851], [0.575, 6.917, 10.276], [8.947, 6.485, 1.355], [10.304, 8.951, 1.239], [5.324, 5.334, 4.531], [0.754, 0.668, 1.398], [3.864, 7.127, 2.978], [2.511, 8.456, 1.152], [7.301, 0.419, 3.157], [10.023, 4.233, 0.223], [5.277, 9.019, 2.053], [10.209, 10.32, 3.368], [3.146, 1.799, 2.426], [6.866, 10.413, 0.366], [6.482, 0.998, 6.466], [8.943, 0.954, 7.93], [2.737, 7.649, 8.685], [2.622, 8.327, 6.0], [5.342, 1.209, 9.152], [1.129, 1.828, 6.471], [5.132, 8.381, 10.015], [8.418, 2.631, 2.052]], "O": [[10.416, 4.019, 5.866], [6.314, 7.653, 4.398], [0.392, 2.092, 9.816], [8.006, 8.231, 10.185], [6.046, 6.357, 6.861], [6.7, 9.663, 8.29], [4.805, 9.552, 4.542], [7.889, 8.709, 2.219], [6.068, 6.354, 1.968], [8.084, 5.883, 5.261], [0.582, 6.1, 7.619], [2.19, 4.956, 9.405], [2.242, 4.401, 6.67], [1.405, 3.221, 1.066], [7.683, 4.944, 3.171], [0.93, 9.778, 9.786], [7.303, 4.57, 0.529], [1.769, 10.312, 7.669], [5.805, 2.035, 1.407], [3.298, 2.44, 8.002], [2.792, 0.935, 10.104], [5.351, 4.037, 6.704], [0.338, 10.134, 5.855], [9.886, 5.258, 3.72], [8.311, 9.952, 5.479]], "Si": [[1.494, 6.373, 8.945], [8.32, 0.723, 6.424], [8.825, 8.135, 1.041], [6.489, 6.315, 5.295], [3.831, 1.964, 9.413], [5.075, 8.307, 3.563], [4.848, 5.649, 2.904], [2.163, 7.499, 2.541], [1.204, 0.702, 10.313], [8.482, 3.428, 0.597], [4.256, 7.974, 1.0], [2.549, 2.818, 6.657], [2.765, 1.786, 4.108], [7.063, 2.088, 2.782], [1.426, 2.052, 2.186], [6.465, 1.382, 10.466], [8.768, 0.213, 4.116], [5.577, 0.141, 7.747], [6.768, 9.855, 1.982], [0.021, 2.488, 5.25], [5.002, 3.763, 5.071], [4.312, 7.073, 9.298], [10.486, 5.834, 0.929], [4.203, 2.885, 1.608], [2.743, 8.969, 7.599], [7.501, 5.647, 1.717], [0.886, 5.2, 6.289], [0.979, 9.922, 4.358], [1.046, 8.507, 0.228], [6.677, 9.103, 9.823], [3.751, 4.88, 9.992], [3.559, 9.732, 5.495]]}}, "notes_on_the_results": {"known_limit": "Over the 5 cells of amorphous Si₇₈B₂₂ oxynitride with 58% N, 10 of the 45 B atoms have only two neighbours. The learned potential's fast quench often leaves such atoms, so boron's coordination here, and the properties that depend on it, needn't be a real glass's."}, "run_times": ["melt and quench on the learned potential PET-MAD-S 1.6 (with VASP's single points, to correct its pressure), 6 runs (101 to 104 atoms): 7,670 to 7,921 s each on 4 vCPUs (AMD EPYC).", "r²SCAN+rVV10 relaxation in VASP, 6 runs (101 to 104 atoms): 178 to 5,125 s each on 16 vCPUs (AMD EPYC, Intel Xeon).", "r²SCAN response to a field in VASP, 3 runs (101 atoms): 1,124 to 1,240 s each on 16 vCPUs (AMD EPYC).", "r²SCAN+rVV10 force constants in VASP, 3 runs (101 atoms): 492 to 646 s each on 16 vCPUs (AMD EPYC).", "r²SCAN+rVV10 elastic constants in VASP, 5 runs (101 to 104 atoms): 832 to 1,029 s each on 16 vCPUs (AMD EPYC).", "HSE06 levels in VASP, 3 runs (101 atoms): 112 to 142 s each on 16 vCPUs (AMD EPYC, Intel Xeon).", "r²SCAN optical spectrum in VASP, 3 runs (101 atoms): 371 to 640 s each on 16 vCPUs (AMD EPYC, Intel Xeon)."]}